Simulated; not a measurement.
{"material": "amorphous In₆₁Al₃₉ oxide", "nominal_atomic_percent": {"Al": 15.6, "In": 24.4, "O": 60.0}, "how_its_cells_were_made": "The learned potential PET-MAD-S 1.6 cooled 6 melts of about 100 atoms (starting temperature 3200 to 3800 K) at 70 to 83 K/ps, with its pressure corrected to DFT's, to 45% of their starting temperature, and then to 300 K in a few ps. VASP, in r²SCAN+rVV10 without spin, then relaxed each glass's atoms and volume at 0 K. Springs kept the hot anions from pairing. So fast a quench leaves more disorder than a real glass has, and the composition may really crystallise or unmix.", "cell": "Number 1 of 6. One cell's values scatter about the glass's.", "atoms_in_the_cell": {"Al": 16, "In": 24, "O": 60}, "structure": {"method": "A learned potential's quench, last relaxed in r²SCAN+rVV10 by our DFT code.", "cubic_cell_side_angstrom": 10.794, "positions_angstrom": {"Al": [[9.13, 0.6, 10.48], [1.89, 0.13, 8.91], [7.99, 1.54, 2.4], [5.46, 3.3, 8.02], [0.76, 4.66, 1.97], [3.73, 4.56, 1.5], [6.65, 3.9, 3.09], [3.23, 9.92, 1.2], [0.89, 8.9, 3.18], [3.02, 0.04, 4.07], [4.16, 0.81, 6.67], [6.44, 5.93, 8.69], [7.37, 8.79, 9.66], [5.89, 9.81, 2.44], [1.17, 7.49, 8.62], [9.34, 5.14, 7.93]], "In": [[6.8, 6.97, 3.87], [2.99, 6.58, 3.91], [4.18, 8.61, 8.98], [9.96, 5.96, 10.51], [1.02, 4.29, 5.92], [10.5, 2.44, 3.79], [10.34, 1.71, 7.31], [1.99, 3.73, 9.6], [5.09, 9.04, 5.54], [1.23, 9.34, 6.24], [8.59, 7.75, 6.57], [10.07, 6.51, 3.69], [7.94, 3.13, 5.73], [4.31, 3.53, 5.01], [3.37, 6.09, 7.25], [4.78, 0.71, 10.0], [6.41, 6.56, 0.73], [2.51, 7.04, 0.47], [7.72, 3.11, 9.9], [9.85, 8.83, 0.68], [7.42, 0.19, 7.6], [4.41, 1.86, 2.24], [8.77, 10.16, 4.35], [1.29, 1.39, 0.81]], "O": [[9.98, 8.99, 5.61], [2.96, 5.06, 5.35], [7.84, 6.02, 7.62], [8.19, 9.08, 8.09], [0.74, 2.25, 5.57], [10.41, 6.51, 8.25], [2.7, 6.65, 9.19], [3.27, 3.07, 0.64], [2.04, 4.4, 7.71], [6.1, 7.47, 9.51], [6.01, 10.05, 9.17], [0.31, 4.61, 3.95], [6.46, 8.19, 2.13], [10.68, 10.75, 0.2], [7.15, 3.06, 7.64], [7.19, 8.72, 5.12], [9.76, 3.93, 6.69], [4.39, 5.92, 0.71], [0.71, 0.08, 7.55], [1.35, 10.18, 4.23], [2.7, 0.15, 10.6], [9.46, 4.23, 9.43], [3.55, 0.52, 8.29], [3.95, 8.61, 0.23], [9.97, 8.64, 2.76], [6.89, 5.0, 10.13], [7.19, 0.03, 3.04], [4.46, 9.77, 3.54], [8.83, 1.26, 8.86], [5.61, 2.5, 9.6], [4.64, 7.81, 7.16], [10.14, 5.73, 1.79], [8.52, 6.32, 4.95], [8.52, 1.91, 0.68], [0.52, 7.65, 10.44], [2.66, 0.54, 2.3], [2.36, 5.47, 2.26], [7.03, 5.47, 2.44], [3.86, 1.63, 4.33], [1.15, 7.41, 4.09], [1.63, 7.36, 6.81], [4.82, 7.11, 4.52], [5.76, 0.14, 6.39], [2.03, 8.72, 1.87], [1.13, 4.96, 0.16], [6.3, 4.04, 4.85], [8.16, 9.97, 10.77], [3.25, 10.31, 5.83], [4.38, 2.57, 6.86], [5.1, 5.03, 7.97], [8.35, 3.01, 3.59], [8.41, 7.44, 10.68], [9.6, 0.77, 3.01], [1.13, 1.86, 9.41], [8.66, 1.07, 6.01], [4.99, 0.02, 1.22], [6.42, 2.44, 2.11], [2.02, 9.12, 8.71], [0.67, 2.9, 2.0], [4.6, 3.99, 2.91]]}}, "density": {"method": "The volume that VASP's r²SCAN+rVV10 gave after the learned potential's quench.", "known_error": "It was 4% from the measured density (root mean square) in 45 oxide glasses and dense films.", "g_per_cm3": 5.48}, "thermal_conductivity": {"method": "Calculated by the harmonic theory of Allen and Feldman, in r²SCAN+rVV10 without spin, by our plane-wave PAW DFT code. That relaxed the cell's atoms again at its volume, to 0.003 eV/Å, and found its force constants by perturbation theory, at 500 eV and Γ. They were interpolated to 4×4×4 wavevectors, with the long-ranged forces of the Born charges. A mode's diffusivity sums its couplings to the others by the heat flux, and we gave that sum's delta function a Gaussian's standard deviation of 1.2 meV, which is four spacings of the lower half of the modes. The modes have Bose–Einstein statistics, and the structure is frozen at every temperature. Anharmonicity, the long free paths of sound waves, any electrons' heat and a film's interfaces are left out.", "known_error": "It usually reads low, and it failed its check on films. For about 55 bulk oxide glasses at room temperature, it gave a median 0.8 of the measured value, and 0.65 to 1.1 for eight in ten. About a quarter of those were measured as diffusivities, which we multiplied by our own heat capacities. For 19 oxide and nitride films the median was 0.8 too, but that range was 0.5 to 1.6, and it predicted the changes between one laboratory's films no better than assuming none. In–Zn and In–Ga–Zn oxides read 0.45 to 0.75, and no oxide of Hf or Zr could be checked. Other temperatures are nearly unchecked, and the cold values can be much lower still, as Si₃N₄'s was at 100 K.", "at_300_k_w_per_m_k": 0.756, "along_x_y_and_z_at_300_k_w_per_m_k": [0.726, 0.763, 0.78], "by_temperature_w_per_m_k": {"100 K": 0.387, "150 K": 0.526, "200 K": 0.629, "250 K": 0.703, "300 K": 0.756, "400 K": 0.823, "500 K": 0.861, "600 K": 0.884}}, "dielectric_response": {"method": "Perturbation theory in r²SCAN+rVV10 by our DFT code, on a shifted 2×2×2 mesh, with the ions' part from the harmonic modes at Γ. One soft mode can dominate that part in a cell.", "known_error": "These weren't themselves checked against measurements. In 356 oxide cells both constants were a median 2% above those of a method in VASP, whose static constant erred by about 25% against measured oxides. That one was 1.6 to 1.8 times too high for five of nine films with much La or Zr, and only 0.4 to 0.6 of the four highest measured constants, those of Nb₂O₅, SrTa₂O₆, LaLuO₃ and a bismuth borate.", "electronic_dielectric_constant": 3.76, "static_dielectric_constant": 13.7, "mean_born_charges_e": {"Al": 2.75, "In": 3.21, "O": -2.02}}, "run_times": ["r²SCAN+rVV10 relaxation, perturbation theory with a field and Allen–Feldman sums in our DFT code (100 atoms): 518 s on 16 vCPUs (AMD EPYC)."]}